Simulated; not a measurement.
{"property": "capture of carriers at a defect's level", "host": "α-quartz SiO₂", "formula": "SiO2", "space_group": "P3_221", "defect": "C on a site of O next to F on a site of O", "symbol": "C_O–F_O", "level": "(+3/+2)", "series": ["Capture at the levels of C_O–F_O in α-quartz SiO₂", "Capture at the (+3/+2) level of C_O in α-quartz SiO₂, alone and with a neighbouring defect", "Capture at the (+3/+2) level of F_O in α-quartz SiO₂, alone and with a neighbouring defect"], "method": "Every value is calculated by DFT, and not measured, in our plane-wave PAW DFT code. Each is under its method's name: the screened hybrid HSE06; DD-r²SCAN, which is r²SCAN with a share of 1/ε∞ = 0.417 of unscreened exact exchange; the middle-range hybrid HISS; or plain r²SCAN, whose gap is too narrow. The cell has 144 sites, on r²SCAN's lattice, with one mean-value k-point and smooth cutoffs centred on 510 eV (HSE06 and HISS) and 570 eV (DD-r²SCAN and r²SCAN). Each charge's start came from a search of many sites, shapes and spins in r²SCAN and HSE06, on an earlier build. HSE06 relaxed those starts. To find two states that a downhill path joins, one charge's structure is then given the other charge and relaxed. Each method relaxed both states at those spins, and followed each along the line through the minima, with closed shells kept unpolarised. Lower electronic states were searched for at both minima's structures, and not at the other points. The points take a looser SCF tolerance than the default, which moved a test's energy by under 0.2 meV. Where the carrier leaves its orbital on the defect, the difference of the two curves is extended as a straight line. Levels have Kumagai and Oba's correction (Phys. Rev. B 89, 195205), and count from that method's own band edges. The ions beyond the cell are added, as a second vibration that a point charge displaces, to the relaxation energies, Huang–Rhys factors, light, barriers and cross-sections. Cross-sections follow Alkauskas, Yan and Van de Walle (Phys. Rev. B 90, 075202), on each method's anharmonic curves. All take HSE06's electron–phonon coupling with the bands within 26 meV of the edge, uncorrected for the cell's charge, and a point charge's Sommerfeld factor at HSE06's harmonic mean mass. That analysis is by our own code. There is no spin–orbit coupling, dispersion term, vibrational entropy or narrowing of the gap by vibrations.", "lab_check": {"result": "This kind missed most of the marks that were set before it was compared with measurements. Only its levels passed. The figures are HSE06's, mostly for Si, Ge and GaN, and no gate oxide or silicon nitride was checked.", "levels": "Passed in HSE06 and DD-r²SCAN, and missed in the other two. 55 of 57 were found, and missed by 0.13 eV on average (10% of the gap), and by up to 0.67. DD-r²SCAN's missed by 0.13, HISS's by 0.18 and r²SCAN's by 0.28. Differences within a host missed by 0.14 eV, which is 90% of their mean size, though those over 0.2 eV had the right sign in 93% of pairs. The only three in oxides (Ga₂O₃ and ZnO) were all about 0.4 eV too shallow (34 to 71% of their depth). HSE06's gaps of GaN and AlN are 8% too narrow, and the other hybrids' 5 to 16% too wide. Oxides' gaps may be further off.", "relaxation_energies": "Missed. 20 were too large by 0.17 eV on average (53% of the measured mean), as an offset and not a factor, and the other hybrids' were larger still. In GaN about 0.07 eV of that comes from how the measured ones are defined. Changes within a host were good to 28%, and those over 0.1 eV had the right sign in 96% of pairs. Ten phonon energies were 37% too low, largely as they leave out the ions beyond the cell.", "light": "Missed. All 16 energies were too low, by 0.45 eV on average (17%; DD-r²SCAN's missed by 12% and HISS's by 11%) and by up to 1.3 in ZnO, though changes over 0.2 eV within a host all had the right sign. Ten widths in GaN were within 11% on average, but their order was unreliable.", "cross_sections": "Missed badly. 30 of 44 got a value. The 16 that release under three times their relaxation energy were off by a median factor of 10, and by up to 10⁵. The other 14 were off by a median factor of about 6,000, and by up to 10¹⁰ or more, nearly all too low, as were all 7 at attractive centres.", "barriers": "Missed. The cross-sections' own had a value for only 11, which missed by 0.02 eV on average, or as much as their size. Of the 16 classical barriers on the curves, 8 were under 0.1 eV, and the rest were 0.12 to 2.3 eV. So a high barrier or a small cross-section here doesn't show that the real capture is slow."}, "known_error": "A random sample, of 69 levels of 25 defects, was repeated in HSE06 in a cell about twice as large, at one k-point. In gaps over 2 eV the levels moved by 0.3% of the gap on average, the relaxation energies by 1.5% of their mean and the barriers by 5% of theirs. In narrower gaps those were 1.3%, 7% and 27%, the last mostly in a few cases. Cross-sections typically moved under twofold, but at worst by over 10⁵ (in Ge). By the later, fuller set of those repeats, about one in nine distances between the minima, and one in seven Huang–Rhys factors, moved by 10% or more. Searching 26 crossings in all coordinates changed their barriers by about 20% of their mean, and lowered 5 by over 0.1 eV. In a small cell, VASP's HSE06 repeated 172 sums of the two relaxation energies to 0.3% of their mean in the wider gaps, and to 0.5% in the narrower. In one more it ended in another electronic state, and was 55% higher. A barrier that rests on an extended curve is rough. Searching 61 defects again, with three times the random moves, found a lower state at 7 of their 183 stable charges (4%).", "definitions": "Q is the mass-weighted distance along the straight line from the higher charge's minimum (x = 0) to the lower's (x = 1). A charge's relaxation energy is its energy at the other's structure above its own minimum. Its phonon energy is from the cell's curvature along Q about that minimum, and its Huang–Rhys factor counts the phonons in its relaxation. A barrier on the curves is the least classical energy at which the two states meet, with the carrier at its band's edge. Tunnelling or a crossing off the line can make a real activation energy far lower, and a repulsive centre's field adds to it. Marcus's is (released − λ)²/4λ, for the mean relaxation energy λ, where the two are within twofold. A capture is inverted if it releases more than the final charge's relaxation energy. Light's energies are vertical ones, between the level and that band's edge. They're given where they lie in the gap and both charges keep the carrier on the defect, and don't show that it glows. A width is at half height, for a Gaussian. It takes one vibration along the line for all those in the cell, and so is narrower than they would give wherever soft and stiff ones both take part. A cross-section is for direct capture by many phonons alone, into one final structure, and is the coefficient over √(3kT/m), with the density-of-states mass. It leaves out capture through excited or hydrogen-like states, other vibrations, Auger capture and light, so a real one can be far larger. The carrier is taken to be in its band, though many oxides trap holes by themselves. A host's atom between the sites, with an empty site beside it, has sometimes just swung aside by about 1 Å, with its bonds whole. A small v is a vacancy.", "notes_with_values_in_HSE06_unless_they_name_another_method": ["Some of these results are doubtful; see the notes after them."], "band_gap_eV": {"HSE06": 7.82, "DD-r²SCAN": 10.58, "HISS": 8.97, "r²SCAN": 6.61}, "level_above_valence_band_eV": {"HSE06": 1.22, "DD-r²SCAN": 2.68, "HISS": 1.7, "r²SCAN": 0.32}, "distance_between_the_minima_u½Å": {"HSE06": 1.96, "DD-r²SCAN": 1.96, "HISS": 1.96, "r²SCAN": 1.96}, "longest_move_of_an_atom_Å": {"HSE06": 0.17, "DD-r²SCAN": 0.16, "HISS": 0.16, "r²SCAN": 0.18}, "part_of_each_relaxation_energy_from_ions_beyond_the_cell_eV": 0.33, "states": [{"charge": 3, "net_spin_μB": 0, "structure_in_HSE06": "One Si lies between the sites, with 3 O at 1.56 to 1.79 Å and 1 C at 1.91 Å. One Si lies between the sites, with 3 O at 1.56 to 1.78 Å and 1 C at 1.97 Å. One F lies on a 2-fold site of O, with 1 Si at 1.59 Å. One C lies about midway between a 2-fold site of O and a 4-fold site of Si, both empty, with 1 O at 1.27 Å and 2 Si at 1.91 to 1.97 Å. A 4-fold site of Si is empty, 1.48 Å from the Si, 3.27 Å from the Si and 1.66 Å from the F.", "relaxation_energy_eV": {"HSE06": 1.58, "DD-r²SCAN": 1.72, "HISS": 1.68, "r²SCAN": 1.46}, "phonon_energy_meV": {"HSE06": 53, "DD-r²SCAN": 55, "HISS": 55, "r²SCAN": 51}, "Huang_Rhys_factor": {"HSE06": 26.0, "DD-r²SCAN": 28.0, "HISS": 27.0, "r²SCAN": 25.0}}, {"charge": 2, "net_spin_μB": 1, "structure_in_HSE06": "One Si lies between the sites, with 3 O at 1.58 to 1.82 Å and 1 C at 1.83 Å. One Si lies between the sites, with 3 O at 1.57 to 1.89 Å and 1 C at 1.88 Å. One F lies on a 2-fold site of O, with 1 Si at 1.59 Å. One C lies 0.82 Å from a 2-fold site of O, with 1 O at 1.39 Å and 2 Si at 1.83 to 1.88 Å. A 4-fold site of Si is empty, 2.76 Å from the Si, 1.25 Å from the Si and 4.03 Å from the F. A 4-fold site of Si is empty, 1.42 Å from the Si, 3.18 Å from the Si and 1.66 Å from the F. The two empty sites are 3.06 Å apart.", "relaxation_energy_eV": {"HSE06": 1.6, "DD-r²SCAN": 1.71, "HISS": 1.68, "r²SCAN": 1.55}, "phonon_energy_meV": {"HSE06": 53, "DD-r²SCAN": 55, "HISS": 55, "r²SCAN": 52}, "Huang_Rhys_factor": {"HSE06": 27.0, "DD-r²SCAN": 28.0, "HISS": 27.0, "r²SCAN": 26.0}}], "electron_capture": {"reaction": "C_O–F_O(+3) + e⁻ → C_O–F_O(+2)", "centre": "attractive", "energy_released_eV": {"HSE06": 6.6, "DD-r²SCAN": 7.91, "HISS": 7.28, "r²SCAN": 6.29}, "barrier_rests_on_an_extended_curve_in": "HSE06, HISS and r²SCAN", "barrier_on_the_curves_eV": {"HSE06": "over 2.5", "DD-r²SCAN": "over 2.5", "HISS": "over 2.5", "r²SCAN": "over 2.5"}, "Marcus's_barrier_eV": {"HSE06": "over 2.5", "DD-r²SCAN": "over 2.5", "HISS": "over 2.5", "r²SCAN": "over 2.5"}, "emitted_light_eV": {"HSE06": 5.0, "DD-r²SCAN": 6.2, "HISS": 5.59, "r²SCAN": 4.74}, "its_width_at_0_K_eV": {"HSE06": 0.77, "DD-r²SCAN": 0.79, "HISS": 0.79, "r²SCAN": 0.75}, "absorbed_light_that_frees_the_carrier_eV": {"DD-r²SCAN": 9.62, "HISS": 8.96}, "doubts_on_the_cross_section": "In HSE06 the capture releases over three times its relaxation energy, where one vibration gives far too little, and other routes usually take over. An attractive centre often captures much faster through its hydrogen-like states.", "direct_multiphonon_cross_section_at_300_K_cm²": {"HSE06": "under 1e-24", "DD-r²SCAN": "under 1e-24", "HISS": "under 1e-24", "r²SCAN": "under 1e-24"}, "in_HSE06": {"coupling_eV_per_u½Å": 0.055, "coupling_taken_at": "C_O–F_O(+2)", "Sommerfeld_factor_at_300_K": 76.0}}, "hole_capture": {"reaction": "C_O–F_O(+2) + h⁺ → C_O–F_O(+3)", "centre": "repulsive", "energy_released_eV": {"HSE06": 1.22, "DD-r²SCAN": 2.68, "HISS": 1.7, "r²SCAN": 0.32}, "barrier_on_the_curves_eV": {"HSE06": 0.02, "HISS": 0.0}, "Marcus's_barrier_eV": {"HSE06": 0.02, "DD-r²SCAN": 0.14, "HISS": 0.0, "r²SCAN": 0.23}, "emitted_light_eV": {"DD-r²SCAN": 0.96}, "absorbed_light_that_frees_the_carrier_eV": {"HSE06": 2.82, "DD-r²SCAN": 4.38, "HISS": 3.38, "r²SCAN": 1.87}, "no_cross_section": "No usable electron–phonon coupling was obtained."}, "agreement_between_methods": {"the_level_lies": {"in the gap's lower half": "HSE06, DD-r²SCAN, HISS and r²SCAN"}, "the_lower_barrier_on_the_curves_is": {"the hole's": "HSE06, DD-r²SCAN, HISS and r²SCAN"}, "the_electron's_capture_is": {"inverted": "HSE06, DD-r²SCAN, HISS and r²SCAN"}, "the_hole's_capture_is": {"not inverted": "HSE06 and r²SCAN", "inverted": "DD-r²SCAN and HISS"}, "range_of_λ_among_the_hybrids_as_percent_of_its_mean": 7}, "atoms_in_HSE06": {"orbital_that_takes_the_carrier": "By Löwdin's projections at x = 0.5 and one k-point, which can make like atoms differ, it has 66% on C1 (mostly p) and 20% on O1 (mostly p), and 0% on the half of the atoms that is furthest from the defect.", "bonds_and_near_distances_that_change_most_Å_from_+3_to_+2": ["O1–C1 1.269 → 1.392", "O1–Si4 1.771 → 1.655", "Si2–O6 1.782 → 1.888", "Si2–C1 1.969 → 1.876", "Si1–C1 1.913 → 1.829", "Si5–O7 1.796 → 1.750"], "columns": "atom | place at x = 0, in Å from the defect's middle | move to x = 1, in Å | moments at x = 0 and 1, in μB | Bader charges likewise", "nearest_atoms": ["Si1 | 0.86 -1.31 0.43 | -0.07 0.05 0.01 | 0.00 0.08 | 3.24 3.23", "F1 | -1.27 -0.39 -1.67 | 0.00 -0.02 -0.01 | 0.00 0.00 | -0.88 -0.88", "C1 | 0.60 0.42 1.20 | -0.15 -0.06 0.02 | 0.00 0.60 | -0.18 -0.86", "Si2 | 0.05 2.19 0.52 | 0.07 -0.10 0.03 | 0.00 0.05 | 3.19 3.17", "O1 | 1.23 0.58 2.29 | 0.03 0.01 0.03 | 0.00 0.17 | -1.31 -1.35", "O2 | 1.56 -1.17 -0.95 | -0.04 -0.05 0.00 | 0.00 0.02 | -1.66 -1.67", "O3 | -0.40 2.89 1.84 | 0.05 0.05 -0.05 | 0.00 0.00 | -1.66 -1.67", "O4 | -0.42 -2.20 0.54 | 0.02 -0.11 -0.07 | 0.00 0.01 | -1.65 -1.66", "O5 | 1.53 2.26 -0.06 | 0.03 0.03 -0.03 | 0.00 0.02 | -1.63 -1.66", "Si3 | -2.70 -0.69 -2.31 | 0.00 -0.01 0.00 | 0.00 0.00 | 3.36 3.36", "O6 | -0.92 2.96 -0.75 | 0.00 -0.02 -0.02 | 0.00 0.00 | -1.68 -1.68", "O7 | 2.09 -1.71 1.66 | -0.04 -0.01 0.01 | 0.00 0.00 | -1.69 -1.70", "Si4 | 2.05 -0.77 3.09 | -0.06 0.08 -0.02 | 0.00 0.02 | 3.32 3.32", "Si5 | 3.33 -2.93 1.21 | -0.06 0.04 0.03 | 0.00 0.00 | 3.33 3.34"]}, "curves_in_HSE06": {"columns": "x | Q in u½Å | the cell's energy in eV above its own minimum, of C_O–F_O(+3) | of C_O–F_O(+2). Brackets mark a point that the curve leaves out, as one charge's electrons are changing their state there or before it, and a dash one that wasn't obtained.", "points": ["-1.44 | -2.81 | 2.590 | (6.800)", "-1.05 | -2.05 | 1.396 | 5.030", "-0.69 | -1.34 | 0.599 | 3.496", "-0.33 | -0.65 | 0.141 | 2.225", "0.00 | 0.00 | 0.000 | 1.270", "0.25 | 0.49 | 0.079 | 0.720", "0.50 | 0.98 | 0.316 | 0.322", "0.75 | 1.47 | 0.707 | 0.081", "1.00 | 1.96 | 1.247 | 0.000", "1.33 | 2.60 | 2.165 | 0.142", "1.68 | 3.29 | 3.329 | 0.602", "2.03 | 3.98 | (4.609) | 1.402", "2.40 | 4.70 | (6.038) | 2.602"]}, "host_crystal": {"primitive_cell_Å": ["4.9192 0.0000 0.0000", "-2.4596 4.2602 0.0000", "0.0000 0.0000 5.4160"], "supercell_matrix": [[-2, 1, 0], [-2, -3, 0], [2, 1, 2]], "nearest_image_Å": 13, "means_over_directions_in_r²SCAN": {"optical_permittivity": 2.4, "static_permittivity": 4.5, "mean_longitudinal_optical_phonon_meV": 124}, "masses_of_one_band_and_valley_in_HSE06": {"electron": {"density_of_states": 0.49, "harmonic_mean": 0.49}, "hole": {"density_of_states": 4.2, "harmonic_mean": 3.0}}}, "notes_on_the_results": {"notes_with_values_in_HSE06_unless_they_name_another_method": ["C_O–F_O(+2) is never the lowest charge if another defect of the same atoms counts at +1 (a negative U), by at least 0.14 eV: +3 and +1 are equal at 1.08 eV from the valence band's edge.", "In the search for starts this pair at +3 and +2 lay above its separated parts at every Fermi level, so there it isn't bound, and would last only while they can't move.", "In HSE06, DD-r²SCAN, HISS and r²SCAN the charge correction of C_O–F_O(+3) is large or fits poorly, so the level is less sure.", "A level that involves a strongly relaxed state can depend on the cell. "]}, "run_times": ["HSE06 relaxation and search for lower electronic states in our DFT code, 3 runs (144 atoms): 19 to 22 s each on one H100.", "HSE06 in our DFT code: both charges' relaxations, the points of both curves, and the searches for lower electronic states (144 atoms): 125 s on one H100.", "HSE06 relaxation of the perfect supercell, and band edges in the primitive cell, in our DFT code (144 atoms): 15 s on one H200.", "HSE06 electron–phonon couplings with the band edges in our DFT code (144 atoms): 110 s on one H100.", "DD-r²SCAN in our DFT code: both charges' relaxations, the points of both curves, and the searches for lower electronic states (144 atoms): 212 s on one H100.", "DD-r²SCAN relaxation of the perfect supercell, and band edges in the primitive cell, in our DFT code (144 atoms): 16 s on one H200.", "HISS in our DFT code: both charges' relaxations, the points of both curves, and the searches for lower electronic states (144 atoms): 178 s on one H100.", "HISS relaxation of the perfect supercell, and band edges in the primitive cell, in our DFT code (144 atoms): 24 s on one H200.", "r²SCAN in our DFT code: both charges' relaxations, the points of both curves, and the searches for lower electronic states (144 atoms): 804 s on 32 vCPUs (AMD EPYC 9755).", "r²SCAN relaxation of the perfect supercell, and band edges in the primitive cell, in our DFT code (144 atoms): 10 s on 32 vCPUs (AMD EPYC)."]}